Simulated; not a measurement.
{"layers_of": "dmap", "formula": "C5H12NO", "series": "Only the coverage changes.", "abbreviations": {"dmap": "1-dimethylamino-2-propoxide, C5H12NO"}, "face": "Cu(111)", "about": "Part of a network of reactions for the thermal atomic layer deposition of Cu on itself. The slab was cut from the crystal at rev-vdW-DF2's lattice (a = 3.608 Å), and is 6.2 Å thick, with its lowest 50% of atoms held. In rev-vdW-DF2's tests of this slab with Cl, CO and an adatom, a finer k-mesh than the energies' moved an energy of adsorption by up to 0.02 eV (1.4%), a wider cell (where the site was the same) by 0.03 eV (2.2%), and more held layers by 0.04 eV (3.0%), where the percentages are of those energies' mean size.", "method": "Plane-wave PAW DFT in our DFT code. rev-vdW-DF2 made the structures and vibrations, from starts that learned potentials proposed, and r²SCAN+rVV10, optB88-vdW and RPBE are single points on those structures. optB88-vdW is close kin to rev-vdW-DF2, so their agreement shows little. RPBE has no dispersion, so it binds large fragments too weakly, to the slab and to each other. A star marks what is adsorbed. Energies are electronic, with no zero-point energy unless they say so. PET-MAD ran with D3 dispersion. The slab is Cu100, with its lowest 50 atoms held, in a cell of 1.41 nm² by 27.5 Å, with a dipole correction. Its k-mesh is 2×2 shifted for structures and 3×3 shifted for energies, which are extrapolated from a Gaussian smearing of 0.2 eV. Each energy had a search for lower electronic states. rev-vdW-DF2's also tested for a magnet, and the other methods have spin only where it found one. Each layer is the lowest that was found with every copy whole and touching the slab, and with no atom of the slab over about 1.8 Å from its site. It has to repeat with the cell, so an order that doesn't fit is missed. Copies may not come within bonding distance, of about 1.25 single bonds, except by metal, Si or B atoms, or as bare P. Nothing here tests a layer against breaking up, or against a compound of the film. The cell holds only a few copies, and some counts can't pack evenly in it. So where the binding jumps, and by how much, depends on the cell as well as on the ligand. ", "known_errors": ["Against 9 binding energies of H, O and small molecules on Ru, Rh and Ir, derived from measurements, the mean absolute error was 0.33 eV (29% of the mean size) in rev-vdW-DF2, 0.49 (43%) in r²SCAN+rVV10, 0.33 (29%) in optB88-vdW and 0.29 (25%) in RPBE. In rev-vdW-DF2, all of them were too strong. RPBE's error is mostly that of NH₃ and two alkanes, which it binds too weakly or not at all. In rev-vdW-DF2, 7 differences between them of over 0.2 eV (0.61 on average) were 25% off, and 100% had the right sign. So rev-vdW-DF2 missed our pass mark (0.2 eV and 25%, with differences under 50% off and 85% right in sign). Trends between faces are barely tested. No measured case had a halogen, a precursor or a large ligand, or was on Mo or a compound.", "Against the 7 densest layers seen in vacuum on Ru and Rh, the mean absolute error was 0.10 of a layer (17% of the mean size) in rev-vdW-DF2, 0.14 (23%) in r²SCAN+rVV10, 0.10 (17%) in optB88-vdW and 0.08 (14%) in RPBE. Ours end where one more molecule binds by under 30 kT, partly at assumed temperatures, and Cl's and Br's were 56% and 31% too dense in rev-vdW-DF2, though slow sticking may limit the measured ones. Against 2 measured falls of binding with coverage on Ru, the mean absolute error was 0.18 eV (41% of the mean size) in rev-vdW-DF2, 0.15 (34%) in r²SCAN+rVV10, 0.18 (40%) in optB88-vdW and 0.07 (16%) in RPBE. So rev-vdW-DF2 met our pass mark (20% in the layers, and 0.2 eV and 50% in the falls). No measured case was of a large ligand, or on Mo or a compound.", "For 42 random fragments and faces, a search twice as long from another seed differed by 0.010 eV a copy on average over 216 counts (4% of their mean change with coverage), and 0.24 at worst, where no atom of the slab had moved by over 0.8 Å. Where one had, it was 0.037 eV a copy on average over 69 counts (11% of their mean change with coverage), and 0.23 at worst.", "In 54 random cases with no spin in the narrower cells, VASP's r²SCAN+rVV10 gave the changes in a copy's mean energy with coverage within 0.011 eV of this program's on average (2.4% of their mean size), and 0.05 eV at worst."], "search": "At each count the learned potential PET-MAD began 80 to 96 relaxations, of ordered and random arrangements and of changes to the lowest. Another learned potential also ranked the lowest, with short anneals. DFT relaxed up to 4 of each count, and a lower one may exist.", "reaction": "5 CH4(g) + H2O(g) + NH3(g) → dmap* + 6.5 H2(g)", "how_to_read": "A further copy's energy is the mean for those added since the row before. Structures have z from the clean slab's highest atom, and leave out H. Distances between copies leave out H.", "clean_face_in_rev-vdW-DF2": {"sides_Å": [[12.76, 0.0], [-6.38, 11.05]], "repeats_of_its_smallest_cell": 25, "work_function_eV": 5.04, "highest_atoms_Å": "Cu 0.00 1.47 -2.06; Cu -1.28 3.68 -2.06; Cu -2.55 5.89 -2.06; Cu -3.83 8.10 -2.06; Cu -5.10 10.31 -2.06; Cu 2.55 1.47 -2.06; Cu 1.27 3.68 -2.06; Cu 0.00 5.89 -2.06; Cu -1.28 8.10 -2.06; Cu -2.55 10.31 -2.06; Cu 5.10 1.47 -2.06; Cu 3.83 3.68 -2.06; Cu 2.55 5.89 -2.06; Cu 1.27 8.10 -2.06; Cu 0.00 10.31 -2.06; Cu 7.65 1.47 -2.06; Cu 6.38 3.68 -2.06; Cu 5.10 5.89 -2.06; Cu 3.83 8.10 -2.06; Cu 2.55 10.31 -2.06; Cu 10.20 1.47 -2.06; Cu 8.93 3.68 -2.06; Cu 7.65 5.89 -2.06; Cu 6.38 8.10 -2.06; Cu 5.10 10.31 -2.06; Cu 1.27 0.74 0.00; Cu 0.00 2.95 0.00; Cu -1.28 5.16 0.00; Cu -2.55 7.37 0.00; Cu -3.83 9.57 0.00; Cu 3.82 0.74 0.00; Cu 2.55 2.95 0.00; Cu 1.27 5.16 0.00; Cu 0.00 7.37 0.00; Cu -1.28 9.57 0.00; Cu 6.37 0.74 0.00; Cu 5.10 2.95 0.00; Cu 3.82 5.16 0.00; Cu 2.55 7.37 0.00; Cu 1.27 9.57 0.00; Cu 8.93 0.74 0.00; Cu 7.65 2.95 0.00; Cu 6.37 5.16 0.00; Cu 5.10 7.37 0.00; Cu 3.82 9.57 0.00; Cu 11.48 0.74 0.00; Cu 10.20 2.95 0.00; Cu 8.93 5.16 0.00; Cu 7.65 7.37 0.00; Cu 6.37 9.57 0.00"}, "layers": [{"copies": 1, "per_nm²": 0.7, "each_further_copy_eV": {"rev-vdW-DF2": 3.59, "r²SCAN+rVV10": 3.68, "optB88-vdW": 3.39, "RPBE": 6.32, "range": "2.93 eV, 69% of their mean size (0.29 eV without RPBE)", "signs": "agree"}, "in_rev-vdW-DF2": {"copies_by_their_bonds": {"N to 1 Cu; O to 3 Cu": 1}, "bonds_to_the_slab_Å": {"N–Cu": "2.27", "O–Cu": "2.02 to 2.07"}, "mean_bader_charge_e": -0.51, "work_function_eV": 4.06, "largest_move_of_a_slab_atom_Å": 0.22, "structure_Å": "C 2.85 -3.02 3.32; C 3.72 -1.93 2.71; O 3.81 -2.11 1.29; C 3.14 -0.56 3.03; N 3.87 0.62 2.48; C 3.17 1.83 2.98; C 5.25 0.65 2.99"}}, {"copies": 2, "per_nm²": 1.4, "each_further_copy_eV": {"rev-vdW-DF2": 3.75, "r²SCAN+rVV10": 3.89, "optB88-vdW": 3.5, "RPBE": 6.56, "range": "3.06 eV, 69% of their mean size (0.39 eV without RPBE)", "signs": "agree"}, "mean_of_all_copies_eV": {"rev-vdW-DF2": 3.67, "r²SCAN+rVV10": 3.79, "optB88-vdW": 3.45, "RPBE": 6.44}, "in_rev-vdW-DF2": {"copies_by_their_bonds": {"N to 1 Cu; O to 3 Cu": 2}, "bonds_to_the_slab_Å": {"N–Cu": "2.32 to 2.33", "O–Cu": "2.02 to 2.09"}, "to_the_nearest_other_copy_Å": "4.30", "mean_bader_charge_e": -0.55, "work_function_eV": 3.46, "largest_move_of_a_slab_atom_Å": 0.2, "structure_Å": "C 5.26 10.14 3.32; C 4.79 8.81 2.74; O 5.02 8.79 1.33; C 3.31 8.60 3.05; N 2.69 7.36 2.52; C 1.30 7.32 3.00; C 3.40 6.17 3.02; C 7.88 1.46 3.34; C 8.79 2.53 2.74; O 8.91 2.33 1.34; C 8.22 3.91 3.05; N 8.96 5.07 2.51; C 8.27 6.29 2.98; C 10.34 5.09 3.02"}}, {"copies": 3, "per_nm²": 2.1, "each_further_copy_eV": {"rev-vdW-DF2": 4.06, "r²SCAN+rVV10": 4.28, "optB88-vdW": 3.77, "RPBE": 7.0, "range": "3.23 eV, 68% of their mean size (0.51 eV without RPBE)", "signs": "agree"}, "mean_of_all_copies_eV": {"rev-vdW-DF2": 3.8, "r²SCAN+rVV10": 3.95, "optB88-vdW": 3.55, "RPBE": 6.63}, "in_rev-vdW-DF2": {"copies_by_their_bonds": {"O to 3 Cu": 3}, "bonds_to_the_slab_Å": {"O–Cu": "2.01 to 2.23"}, "to_the_nearest_other_copy_Å": "3.77 to 3.84", "mean_bader_charge_e": -0.58, "work_function_eV": 3.12, "largest_move_of_a_slab_atom_Å": 0.19, "structure_Å": "C 1.71 10.60 3.31; C 0.47 9.83 2.85; O 0.14 10.14 1.51; C 0.76 8.34 3.06; N -0.24 7.40 2.52; C 0.10 6.05 2.97; C -1.59 7.73 3.00; C 8.71 4.05 3.41; C 7.36 4.27 2.75; O 7.52 4.40 1.35; C 6.44 3.09 3.08; N 5.07 3.13 2.53; C 4.37 1.92 2.98; C 4.34 4.31 3.01; C 5.90 13.30 3.58; C 6.52 12.15 2.80; O 6.43 12.40 1.41; C 5.83 10.84 3.16; N 6.41 9.61 2.57; C 5.58 8.47 3.01; C 7.78 9.40 3.04"}}, {"copies": 4, "per_nm²": 2.8, "each_further_copy_eV": {"rev-vdW-DF2": 4.65, "r²SCAN+rVV10": 5.0, "optB88-vdW": 4.35, "RPBE": 6.98, "range": "2.63 eV, 50% of their mean size (0.65 eV without RPBE)", "signs": "agree"}, "mean_of_all_copies_eV": {"rev-vdW-DF2": 4.01, "r²SCAN+rVV10": 4.21, "optB88-vdW": 3.75, "RPBE": 6.72}, "in_rev-vdW-DF2": {"copies_by_their_bonds": {"O to 3 Cu": 4}, "bonds_to_the_slab_Å": {"O–Cu": "2.00 to 2.14"}, "to_the_nearest_other_copy_Å": "3.53 to 3.71", "mean_bader_charge_e": -0.58, "work_function_eV": 3.26, "largest_move_of_a_slab_atom_Å": 0.2, "structure_Å": "C 8.47 5.63 3.30; C 7.45 4.62 2.82; O 7.56 4.45 1.40; C 7.60 3.26 3.50; N 7.51 3.34 4.97; C 6.54 2.42 5.55; C 8.81 3.21 5.62; C 1.75 10.66 3.21; C 0.47 9.94 2.81; O 0.14 10.19 1.45; C 0.66 8.44 3.08; N -0.39 7.58 2.53; C -0.19 6.21 3.01; C -1.72 8.03 2.95; C 5.37 13.33 3.39; C 6.25 12.24 2.80; O 6.39 12.43 1.41; C 5.64 10.87 3.10; N 6.36 9.69 2.57; C 5.65 8.49 3.03; C 7.74 9.65 3.07; C 3.79 1.84 3.08; C 3.93 3.33 2.80; O 3.87 3.59 1.40; C 2.86 4.15 3.52; N 3.06 4.17 4.97; C 4.03 5.17 5.37; C 1.83 4.32 5.72"}}, {"copies": 6, "per_nm²": 4.3, "each_further_copy_eV": {"rev-vdW-DF2": 5.15, "r²SCAN+rVV10": 5.46, "optB88-vdW": 4.8, "RPBE": 8.04, "range": "3.24 eV, 55% of their mean size (0.66 eV without RPBE)", "signs": "agree"}, "mean_of_all_copies_eV": {"rev-vdW-DF2": 4.39, "r²SCAN+rVV10": 4.63, "optB88-vdW": 4.1, "RPBE": 7.16}, "in_rev-vdW-DF2": {"copies_by_their_bonds": {"O to 3 Cu": 5, "O to 2 Cu": 1}, "bonds_to_the_slab_Å": {"O–Cu": "2.01 to 2.21"}, "to_the_nearest_other_copy_Å": "3.19 to 3.37", "mean_bader_charge_e": -0.58, "work_function_eV": 3.48, "largest_move_of_a_slab_atom_Å": 0.12, "structure_Å": "C 3.43 11.64 3.16; C 3.03 10.23 2.82; O 2.58 10.19 1.45; C 1.94 9.72 3.77; N 2.30 9.92 5.18; C 1.20 9.64 6.08; C 3.48 9.19 5.60; C 5.80 1.42 2.79; C 5.94 2.93 2.83; O 6.31 3.46 1.55; C 6.92 3.34 3.94; N 6.39 2.92 5.24; C 7.25 2.06 6.03; C 5.78 3.97 6.03; C 8.26 11.91 2.92; C 6.86 11.31 2.81; O 6.49 11.11 1.44; C 6.73 9.98 3.55; N 7.17 10.03 4.95; C 6.59 11.09 5.76; C 7.08 8.73 5.59; C 12.11 3.65 2.86; C 10.62 3.92 2.82; O 10.28 4.40 1.51; C 10.17 4.88 3.94; N 9.74 4.19 5.16; C 10.75 3.33 5.77; C 9.28 5.15 6.15; C -0.70 7.74 2.86; C -1.66 8.91 2.75; O -2.37 8.83 1.49; C -2.63 8.95 3.93; N -1.94 9.36 5.17; C -2.35 10.65 5.70; C -1.91 8.35 6.21; C 5.12 6.48 3.31; C 3.70 6.51 2.77; O 3.74 6.61 1.35; C 2.88 5.27 3.15; N 2.74 5.06 4.59; C 1.67 5.86 5.17; C 2.59 3.66 4.97"}}, {"copies": 7, "per_nm²": 5.0, "each_further_copy_eV": {"rev-vdW-DF2": 6.35, "r²SCAN+rVV10": 6.5, "optB88-vdW": 6.03, "RPBE": 10.56, "range": "4.53 eV, 62% of their mean size (0.47 eV without RPBE)", "signs": "agree"}, "mean_of_all_copies_eV": {"rev-vdW-DF2": 4.67, "r²SCAN+rVV10": 4.89, "optB88-vdW": 4.38, "RPBE": 7.64}, "in_rev-vdW-DF2": {"copies_by_their_bonds": {"O to 2 Cu": 4, "O to 3 Cu": 3}, "bonds_to_the_slab_Å": {"O–Cu": "1.98 to 2.14"}, "to_the_nearest_other_copy_Å": "3.12 to 3.32", "mean_bader_charge_e": -0.58, "work_function_eV": 3.56, "largest_move_of_a_slab_atom_Å": 0.16, "structure_Å": "C 3.32 2.39 2.80; C 1.81 2.42 2.81; O 1.35 2.16 1.46; C 1.23 1.44 3.85; N 0.86 2.09 5.11; C 0.11 1.19 5.99; C 1.97 2.66 5.84; C 4.88 10.22 2.80; C 3.37 10.19 2.86; O 2.80 10.39 1.55; C 2.83 11.25 3.82; N 3.49 11.29 5.13; C 2.83 12.31 5.93; C 3.44 10.02 5.83; C 6.65 2.30 2.94; C 6.46 3.80 2.88; O 7.14 4.30 1.71; C 6.98 4.45 4.18; N 6.39 3.85 5.38; C 7.21 3.92 6.58; C 5.08 4.37 5.69; C 9.58 8.31 2.73; C 8.20 8.91 2.75; O 7.66 8.80 1.41; C 7.32 8.20 3.79; N 7.22 8.91 5.07; C 6.45 8.14 6.03; C 8.49 9.31 5.67; C 11.28 2.83 2.98; C 10.23 3.90 2.80; O 10.27 4.38 1.44; C 10.42 5.08 3.76; N 10.14 4.78 5.17; C 11.15 4.08 5.97; C 9.67 5.95 5.89; C 0.16 8.85 2.85; C -0.32 10.29 2.82; O -1.03 10.62 1.61; C -1.19 10.67 4.04; N -0.46 10.83 5.31; C -1.14 11.77 6.19; C -0.27 9.57 6.02; C 4.19 6.71 2.96; C 2.74 6.43 2.61; O 2.65 5.38 1.64; C 1.89 5.97 3.80; N 1.76 6.86 4.96; C 0.55 6.47 5.68; C 2.85 6.73 5.92"}}, {"copies": 8, "per_nm²": 5.7, "mean_of_all_copies_eV": {"rev-vdW-DF2": 5.55, "r²SCAN+rVV10": 5.8, "optB88-vdW": 5.26, "RPBE": 8.77}, "in_rev-vdW-DF2": {"copies_by_their_bonds": {"O to 2 Cu": 5, "O to 1 Cu": 2, "N to 1 Cu; O to 2 Cu": 1}, "bonds_to_the_slab_Å": {"N–Cu": "2.08", "O–Cu": "1.92 to 2.21"}, "to_the_nearest_other_copy_Å": "2.75 to 3.08", "mean_bader_charge_e": -0.55, "work_function_eV": 3.82, "largest_move_of_a_slab_atom_Å": 1.31, "structure_Å": "C 3.68 0.57 2.51; C 2.74 1.67 2.90; O 1.86 1.96 1.80; C 2.02 1.33 4.25; N 1.93 2.38 5.26; C 0.94 2.08 6.27; C 3.18 2.68 5.93; C 2.95 10.58 2.80; C 2.47 9.16 2.90; O 1.64 8.78 1.80; C 1.67 8.97 4.22; N 2.46 9.07 5.46; C 2.60 10.40 6.01; C 2.14 8.17 6.56; C 5.63 0.17 5.30; C 6.07 1.36 4.44; O 6.76 0.96 3.28; C 6.91 2.26 5.39; N 6.16 2.68 6.59; C 6.56 2.07 7.84; C 6.06 4.12 6.72; C 7.38 9.86 2.66; C 5.92 9.52 2.78; O 5.42 8.94 1.54; C 5.55 8.66 3.99; N 6.43 8.69 5.17; C 6.38 9.96 5.86; C 6.03 7.64 6.11; C -1.19 1.69 3.09; C -2.33 2.67 3.24; O -2.45 3.43 2.04; C -2.00 3.58 4.47; N -2.84 3.48 5.66; C -2.55 2.29 6.44; C -2.68 4.64 6.53; C -1.01 7.28 2.83; C -1.64 8.63 2.92; O -2.27 8.88 1.63; C -2.65 8.74 4.09; N -2.34 8.01 5.34; C -3.38 8.26 6.32; C -1.06 8.16 6.00; C 3.54 6.34 4.23; C 2.76 6.04 2.95; O 3.48 6.28 1.72; C 2.30 4.60 3.13; N 0.93 4.52 3.58; C 0.10 4.65 2.44; C 0.66 5.24 4.81; C 8.67 5.98 3.87; C 7.85 6.50 2.70; O 8.50 6.47 1.43; C 6.49 5.82 2.71; N 6.43 4.54 2.00; C 5.24 3.83 2.48; C 7.59 3.71 2.30"}}], "denser_layers": "The search stopped once further copies bound over 3.5 eV more weakly than a lone one on PET-MAD. Beyond 7 in the cell further copies bind over 3.5 eV more weakly than a lone one in rev-vdW-DF2, so those rows are forced packings. A real layer may saturate well before that, or take up more by rebuilding the face further.", "whether_the_methods_agree_on_further_copies": {"margin_eV": 0.05, "on_each_member's_sign": {"agree": 6, "disagree": 0}, "on_each_pair's_order": {"agree": 14, "disagree": 0, "too_close_to_tell": 1}}, "doubts": ["Some of these results are doubtful; see the notes after them."], "notes_on_the_results": {"doubts": ["With 8 in the cell, atoms of the slab move by up to 1.3 Å, which the listed structures don't show. So those energies include a lifting of atoms or a rebuilding of the face, which wasn't searched for itself. They can lie several eV a cell above the lowest, so no further copy's energy is listed between such a row and the next."]}, "run_times": ["a search for a fragment's layers with the learned potential PET-MAD (252 atoms): 12,600 s on 16 vCPUs (Intel Xeon).", "anneals by molecular dynamics, and relaxations with a learned potential, and not DFT, 7 runs (119 to 252 atoms): 99 to 168 s each on one shared H100.", "relaxations with a learned potential, and not DFT, 7 runs (119 to 252 atoms): 1 to 8 s each on one shared H100.", "rev-vdW-DF2 relaxation of a slab in our DFT code, 29 runs (100 to 252 atoms): 52 to 1,726 s each on 16 vCPUs (AMD EPYC, Intel Xeon).", "a run of our DFT code that needed more memory, 4 runs (119 to 176 atoms): 739 to 2,873 s each on 16 vCPUs (AMD EPYC, Intel Xeon).", "rev-vdW-DF2 single point on a slab in our DFT code, with a search for lower electronic states, 7 runs (119 to 252 atoms): 468 to 2,497 s each on 32 vCPUs (Intel Xeon).", "r²SCAN+rVV10 single point on a slab in our DFT code, with a search for lower electronic states, 5 runs (100 to 176 atoms): 196 to 496 s each on 16 vCPUs (AMD EPYC).", "optB88-vdW single point on a slab in our DFT code, with a search for lower electronic states, 5 runs (100 to 176 atoms): 113 to 352 s each on 16 vCPUs (AMD EPYC, Intel Xeon).", "RPBE single point on a slab in our DFT code, with a search for lower electronic states, 5 runs (100 to 176 atoms): 89 to 132 s each on 16 vCPUs (AMD EPYC, Intel Xeon).", "rev-vdW-DF2 single point on a slab in our DFT code, with a search for lower electronic states, 2 runs (100 atoms): 37 to 1,438 s each on 16 vCPUs (AMD EPYC, Intel Xeon).", "r²SCAN+rVV10 single point on a slab in our DFT code, with a search for lower electronic states, 3 runs (214 to 252 atoms): 237 to 373 s each on 32 vCPUs (Intel Xeon).", "optB88-vdW single point on a slab in our DFT code, with a search for lower electronic states, 3 runs (214 to 252 atoms): 92 to 148 s each on 32 vCPUs (Intel Xeon).", "RPBE single point on a slab in our DFT code, with a search for lower electronic states, 3 runs (214 to 252 atoms): 77 to 85 s each on 32 vCPUs (Intel Xeon)."]}